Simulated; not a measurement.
{"formula": "GeS", "space_group": "Pnma", "property": "relaxed structure and ground state", "method": {"name": "optB86b-vdW", "program": "VASP 6.6.1", "in_general": "The crystal is relaxed with density functional theory in VASP, a plane-wave PAW code, using optB86b-vdW, a nonlocal van der Waals functional, with spin. DFT starts from a learned potential's guess (PET-MAD or PET-OMat) where that lies near the starting structure, and from the starting structure too where the guess goes far. A few collinear magnetic orders are tried wherever a moment survives, and the relaxation keeps the starting symmetry unless such an order lowers it. All this is at 0 K, for perfectly ordered crystals, without zero-point energy, spin–orbit coupling or a Hubbard U. VASP gives the energies, forces and stresses, and our own optimiser moves the atoms and the cell, with the stress corrected for the finite cutoff."}, "values": {"volume_Å3_per_atom": 20.7, "density_g_per_cm3": 4.2, "formation_energy_eV_per_atom": -0.339, "band_gap_eV": 1.08, "least_direct_gap_eV": 1.18, "magnetic_order": "none"}, "structure": {"cell": {"a": 10.517, "b": 3.676, "c": 4.284}, "sites": [["Ge", "4c", 0.1218, 0.25, 0.1267], ["S", "4c", 0.3505, 0.25, 1.0033]], "relaxed_in": "optB86b-vdW", "starting_structure": "a measured one from the Crystallography Open Database", "before_relaxation": {"space_group": "Pnma", "cell": {"a": 10.47, "b": 3.641, "c": 4.297}, "sites": [["Ge", "4c", 0.122, 0.25, 0.127], ["S", "4c", 0.3491, 0.25, 0.9989]]}}, "measured": ["Measured at an unlisted temperature: a = 10.470 Å, b = 3.641 Å and c = 4.297 Å (Bissert and Hesse, Acta Crystallographica B 34, 1322, 1978; COD 2107064). The relaxed volume is 1.1% larger. In the measured cell, the relaxed fractional coordinates put every atom within 0.03 Å of its measured place."], "notes_on_the_results": {"notes": ["Relaxed GeS: space group Pnma, 8 atoms in the primitive cell, 20.70 Å³ per atom, 4.20 g/cm³", "Neighbours: Ge has 3 S at 2.46 Å [GeS₃ trigonal pyramid]. S has 3 Ge at 2.46 Å. The shortest Ge–Ge distance is 3.34 Å.", "The strongest bonds, judged by their lengths, form layers, and the shortest contact between those is Ge–S at 3.26 Å.", "Formation energy: −0.339 eV per atom, from Ge (space group Fd-3m) and orthorhombic S₈ (space group Fddd).", "Magnetism: no moments survive from a start with parallel spins.", "Band gap (optB86b-vdW): 1.08 eV, indirect, from a point near k = (0, 0, 0.31) to Γ. The least direct gap is 1.18 eV, at Γ. Here k is in the reciprocal axes of the conventional cell."]}, "run_times": {"this_calculation": ["VASP, optB86b-vdW single point (8 atoms, 24 k-points, spin-polarised, light settings): 34 s on 16 vCPUs (AMD EPYC).", "The learned potential PET-OMat, finite-difference Hessian to precondition DFT's relaxation, 3 runs (8 atoms): 9 to 10 s each on 4 vCPUs (AMD EPYC), summing to 28 s.", "VASP, optB86b-vdW relaxation, 3 runs (8 atoms): from 1.7 min (32 k-points, 4 steps) to 2.6 min (120 k-points, 4 steps) on 16 vCPUs, summing to 6.2 min.", "VASP, optB86b-vdW single point with band energies (8 atoms, 60 k-points, bands at 150 k-points): 2.1 min on 16 vCPUs (AMD EPYC).", "Together these used 2.4 vCPU-hours."]}}